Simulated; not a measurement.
{"fragment": "AlCl3", "formula": "AlCl3", "covered_by": "acac*, 4 in the cell, or 2.2 a nm²", "abbreviations": {"acac": "acetylacetonate, C5H7O2"}, "face": "θ-CuAl₂(001)", "about": "Part of a network of reactions for the thermal atomic layer deposition of CuAl2 on itself. The slab was cut from the crystal at rev-vdW-DF2's lattice (a = 6.044, c = 4.870 Å), and is 7.1 Å thick, with its lowest 55% of atoms held and Al outermost. In rev-vdW-DF2 it had the lowest surface energy of 29 endings of 9 low-index faces that aren't polar, each in its smallest cell, at chemical potentials midway between those of the film's equilibria with its two neighbouring solids. In rev-vdW-DF2's tests of this slab with Cl, CO and an adatom, a finer k-mesh than the energies' moved an energy of adsorption by up to 0.07 eV (5.8%), a wider cell (where the site was the same) by 0.02 eV (1.8%), and more held layers by 0.10 eV (8.0%), where the percentages are of those energies' mean size. The film is taken to be this form of the crystal, though it may grow in another, or be amorphous.", "method": "Plane-wave PAW DFT in our DFT code. rev-vdW-DF2 made the structures and vibrations, from starts that learned potentials proposed, and r²SCAN+rVV10, optB88-vdW and RPBE are single points on those structures. optB88-vdW is close kin to rev-vdW-DF2, so their agreement shows little. RPBE has no dispersion, so it binds large fragments too weakly, to the slab and to each other. A star marks what is adsorbed. Energies are electronic, with no zero-point energy unless they say so. PET-MAD ran with D3 dispersion. The slab is Al80Cu30, with its lowest 60 atoms held, in a cell of 1.83 nm² by 27.5 Å, with a dipole correction. Its k-mesh is 2×2 shifted for structures and 3×3 for energies, which are extrapolated from a Gaussian smearing of 0.2 eV. Each energy had a search for lower electronic states. rev-vdW-DF2's also tested for a magnet, and the other methods have spin only where it found one. In a bond or a structure the slab's atoms are marked (s) and the layer's (l), and z is from the slab's highest atom under the layer alone. Atoms count as bonded within 1.22 times the sum of their covalent radii plus 0.1 Å, and hollows of different stacking aren't told apart. Wavenumbers are with the slab held still, so by the reduced mass the stretch of a bond to one of its atoms is too low, by up to about half where that atom is much the lighter. The layer is held still too, so the stretch of a heavy atom's bond to one of its light atoms can be several times too low. The layer's copies are spectators, and whatever the equation names is added to them. Every structure has that same count, which stay whole on the slab but are arranged anew, and its energy is taken against the layer alone, as its own search arranged it, which needn't be the lowest way. What is added can squeeze the spectators into the rest of a small cell, which can cost more than on a wide face at this coverage. Only a metal atom that is added, bare or in a complex, may bond to spectators, and not if one of its ligands is their like. Any other bond to one counts as another species, and so as another step. Whether such a layer would form, or last at a process's temperature, isn't tested here.", "the_layer_alone_in_rev-vdW-DF2": {"copies_by_their_bonds": {"C to 1 Al; O to 1 Al; O to 2 Al": 4}}, "known_errors": ["Against 9 binding energies of H, O and small molecules on Ru, Rh and Ir, derived from measurements, the mean absolute error was 0.33 eV (29% of the mean size) in rev-vdW-DF2, 0.49 (43%) in r²SCAN+rVV10, 0.33 (29%) in optB88-vdW and 0.29 (25%) in RPBE. In rev-vdW-DF2, all of them were too strong. RPBE's error is mostly that of NH₃ and two alkanes, which it binds too weakly or not at all. In rev-vdW-DF2, 7 differences between them of over 0.2 eV (0.61 on average) were 25% off, and 100% had the right sign. So rev-vdW-DF2 missed our pass mark (0.2 eV and 25%, with differences under 50% off and 85% right in sign). Trends between faces are barely tested. No measured case had a halogen, a precursor or a large ligand, or was on Mo or a compound.", "In all 26 whole reactions that were checked against tabulated enthalpies (of metal halides, carbonyls and RuO₄), all four methods put the way from the gaseous precursor to the film too far uphill, by a mean 1.6 to 1.9 eV a molecule (47% to 57% of the mean size). Their spread doesn't show this error, and how it's shared among the steps is unknown.", "That check is of clean faces. Among spectators only two values were checked, water's binding among O on Ru and CO's barrier to burning among O on Rh (with 0.44 of a layer, against the measured 0.5), and the mean absolute error was 0.18 eV (20% of the mean size) in rev-vdW-DF2, 0.33 (37%) in r²SCAN+rVV10, 0.18 (21%) in optB88-vdW and 0.27 (30%) in RPBE. These are too few for a pass.", "A lower arrangement may exist. A fragment that is no step's reactant has seldom had such a start.", "Of 161 random states and tops on covered faces, a search twice as long from another seed found one lower by over 0.1 eV for 29 (18%), by 1.12 eV at most, and only a higher one for 25. It found one for 1 of the 2 that had none.", "In 14 random cases with no spin in the narrower cells, VASP's r²SCAN+rVV10 gave the saddles' heights over their two ends within 0.008 eV of this program's on average (1.0% of their mean size), and 0.04 eV at worst."], "search": "The learned potential PET-MAD relaxed 112 starts, and then 64 changes to the lowest. The starts brought the free molecule down onto the layer or into a hole in it, or took its poses from the clean face, so a lower form may lie behind a barrier. Some were set aside, as a spectator broke up (3 starts). Another learned potential relaxed the lowest again. DFT relaxed 5 of the proposed structures.", "reaction": "AlCl3(g) → AlCl3*", "its_energy_eV": {"covered": {"rev-vdW-DF2": -1.82, "r²SCAN+rVV10": -1.76, "optB88-vdW": -1.98, "RPBE": -0.5, "range": "1.48 eV, 98% of their mean size (0.22 eV without RPBE)", "signs": "agree"}, "clean": {"rev-vdW-DF2": -1.83, "r²SCAN+rVV10": -1.8, "optB88-vdW": -1.92, "RPBE": -1.13}}, "rise_from_the_clean_face_eV": {"rev-vdW-DF2": 0.01, "r²SCAN+rVV10": 0.05, "optB88-vdW": -0.06, "RPBE": 0.63, "range": "0.69 eV, 368% of their mean size (0.11 eV without RPBE)", "signs": "differ"}, "entrance": "PET-MAD pressed the molecule through the layer onto the slab and lifted it off in several ways, and DFT relaxed only the highest point of the lowest one or two, with the height of its centre held and springs that keep its bonds from stretching far, which can raise it. A point whose layer then moved by over 0.8 Å is passed over, so the easiest way in may be lower. It lay 6.1 Å from the slab, and at -0.30 eV against the free molecule in rev-vdW-DF2. So no clear barrier over the gas was seen, but the potential may hide one further in. The layer moved by up to 0.8 Å in that relaxation, so a point further in may lie higher.", "in_rev-vdW-DF2": {"bonded": "Al to 1 Al; Cl to 1 Al (×2)", "bonded_on_the_clean_face": "Al to 1 Al; Cl to 1 Al (×2)", "bonds_to_the_slab_Å": {"Al1–Al(s)": [2.58], "Cl2–Al(s)": [2.57], "Cl4–Al(s)": [2.43]}, "own_bonds_Å": {"Al1–Cl2": 2.25, "Al1–Cl3": 2.16, "Al1–Cl4": 2.34}, "bader_charge_e": -1.27, "bader_charges_e": {"Al1": 1.27, "Cl2": -0.85, "Cl3": -0.81, "Cl4": -0.88}, "work_function_eV": {"the_layer_alone": 3.4, "with_it": 3.85}, "wavenumbers_cm-1": "64 72 78 97 114 126 140 171 208 293 368 461", "to_the_nearest_spectators_Å": ["Cl2–H(l) 2.62", "Cl3–H(l) 2.69", "Al1–H(l) 2.94"], "structure_Å": "Al1 0.00 0.00 2.30; Cl2 -1.70 -1.48 2.31; Cl3 0.75 -0.18 4.32; Cl4 -1.08 2.08 2.39; Al(s) 1.02 0.23 -0.06; Al(s) -1.14 -2.05 -0.13; Al(s) -1.29 2.44 -0.01; H(l) -1.45 -4.10 2.28; H(l) 2.37 -2.01 3.20; H(l) 2.61 1.35 2.44"}, "notes": ["Some of the clean face's values are from a cell of another width."], "notes_on_the_results": {"doubts": ["AlCl3*, with the layer, moves an atom of the slab by about 1.09 Å, so it doesn't simply lie on the face as that was cut."]}, "run_times": ["a search for a fragment's layers with the learned potential PET-MAD (250 atoms): 6,349 s on 16 vCPUs (AMD EPYC).", "anneals by molecular dynamics, and relaxations with a learned potential, and not DFT (166 atoms): 135 s on one shared H100.", "relaxations with a learned potential, and not DFT, 2 runs (166 to 170 atoms): 3 to 4 s each on one shared H100.", "rev-vdW-DF2 relaxation of a slab in our DFT code, 10 runs (166 to 170 atoms): 133 to 448 s each on 16 vCPUs (AMD EPYC, Intel Xeon).", "rev-vdW-DF2 single point on a slab in our DFT code, with a search for lower electronic states, 6 runs (166 to 170 atoms): 67 to 1,586 s each on 16 vCPUs (AMD EPYC, Intel Xeon).", "a search for a fragment's poses with the learned potential PET-MAD (114 atoms): 880 s on 16 vCPUs (Intel Xeon).", "a search for a fragment's poses among spectators with the learned potential PET-MAD (170 atoms): 3,058 s on 16 vCPUs (Intel Xeon).", "r²SCAN+rVV10 single point on a slab in our DFT code, with a search for lower electronic states, 4 runs (166 to 170 atoms): 267 to 854 s each on 16 vCPUs (AMD EPYC, Intel Xeon).", "optB88-vdW single point on a slab in our DFT code, with a search for lower electronic states, 4 runs (166 to 170 atoms): 76 to 305 s each on 16 vCPUs (AMD EPYC, Intel Xeon).", "RPBE single point on a slab in our DFT code, with a search for lower electronic states, 4 runs (166 to 170 atoms): 63 to 156 s each on 16 vCPUs (AMD EPYC, Intel Xeon).", "rev-vdW-DF2 force constants of an adsorbate by finite differences in our DFT code (170 atoms): 957 s on 16 vCPUs (Intel Xeon).", "rev-vdW-DF2 relaxation with a molecule's height held in our DFT code, with the learned potential PET-MAD choosing the steps, 2 runs (170 atoms): 279 to 325 s each on 16 vCPUs (AMD EPYC)."]}